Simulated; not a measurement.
{"formula": "YIn4I7", "space_group": "C2/m", "property": "orbital make-up of the electronic states", "method": {"name": "r²SCAN+rVV10, with Löwdin's projections of the states", "program": "our DFT code", "known_error": "In our tests on 61 crystals, our DFT code and VASP agreed within 0.05 eV on a centre and 1 point on a share nine times in ten, but another choice of orbitals often changes a share by 10 to 60% of itself, and typically moves a centre by 0.1 eV, or by 0.3 for an early metal's d and 0.7 for a metal's p."}, "notes": ["Our DFT code projects the states on free atoms' orbitals, made orthogonal by Löwdin's method, and our own script averages over energy, so counts and shares are approximate.", "A shell's centre is the mean energy of the middle 80% of its filled states, over all its element's atoms, and its marks are the means around their 10% and 90% points. Its count includes its share of the bonds, so a formally empty shell has one too.", "Energies are from the valence-band top, and states are counted down to −17 eV. A shell may have gaps between its marks, so its centre is a mean and needn't be a level. Weight in a distant band can pull a mark far out, and the centre too.", "The shares of the highest filled and the lowest empty state are means over any states that are degenerate with them. Those within 0.3 eV can differ, since a flatter band nearby can outweigh that state.", "The rest of the states lies in shells that aren't named, such as most elements' outer s, or in no orbital, as between the atoms. Most metals' empty p shells aren't projected on, so their neighbours' counts and shares take in part of that weight.", "The d shell of Y is wide enough to take in part of the neighbours' states, so its weight in the filled states can be too high.", "These states are calculated without spin–orbit coupling, which would split I 5p and In 5p.", "The remaining notes are on the crystal's structure and ground state.", "The gap of a halide in r²SCAN+rVV10 is typically 25 to 35% too narrow, by our tests."], "caution": "The crystal's structure or ground state is in some doubt; see the notes after the results.", "values": {"filled_shells": {"Y 4d": {"electrons_per_atom": 1.8, "centre_eV": null, "lower_mark_eV": null, "upper_mark_eV": -1.7}, "In 5s": {"electrons_per_atom": 1.9, "centre_eV": -3.06, "lower_mark_eV": -4.9, "upper_mark_eV": -0.5}, "In 5p": {"electrons_per_atom": 1.0, "centre_eV": null, "lower_mark_eV": null, "upper_mark_eV": -1.1}, "I 5p": {"electrons_per_atom": 5.3, "centre_eV": -2.18, "lower_mark_eV": -4.0, "upper_mark_eV": -1.0}}, "shares_within_0.3_eV_of_the_valence_band_top_percent": {"I 5p": 52, "In 5s": 43, "In 5p": 3, "Y 4d": 1, "the rest": 1}, "shares_within_0.3_eV_of_the_conduction_band_bottom_percent": {"Y 4d": 51, "In 5p": 34, "I 5p": 6, "In 5s": 2, "the rest": 6}, "shares_of_the_highest_filled_state_percent": {"I 5p": 50, "In 5s": 45, "Y 4d": 3, "In 5p": 2, "the rest": 1}, "shares_of_the_lowest_empty_state_percent": {"Y 4d": 71, "In 5p": 19, "I 5p": 6, "the rest": 5}}, "structure": {"cell": {"a": 21.146, "b": 5.846, "c": 8.12, "beta": 105.59}, "sites": [["Y", "2a", 0, 0, 0], ["In", "4i", 0.3078, 0, 0.7561], ["In", "4i", 0.4246, 0, 0.3603], ["I", "2b", 0, 0.5, 0], ["I", "4i", 0.0799, 0, 0.3666], ["I", "4i", 0.1254, 0, 0.8902], ["I", "4i", 0.2765, 0, 0.3427]], "relaxed_in": "r²SCAN+rVV10", "starting_structure": "a calculated one from the Alexandria database"}, "ground_state": {"method": "r²SCAN+rVV10", "program": "our DFT code", "energy_above_hull_meV_per_atom": 67, "magnetic_order": "none"}, "notes_on_the_results": {"notes": ["Part of Y 4d lies far down, among the s bands, which pull its lower mark down to −11.0 eV, and can pull its centre too, which comes out at −3.55 eV, so neither is given as a value.", "Part of In 5p lies far down, among the s bands, which pull its lower mark down to −12.3 eV, and can pull its centre too, which comes out at −3.58 eV, so neither is given as a value.", "The remaining notes are on the crystal's structure and ground state.", "The crystal's strongest bonds, judged by their lengths, formed layers before its relaxation, and now form a three-dimensional network."]}, "run_times": {"this_property": ["Our DFT code, r²SCAN+rVV10 single point with density of states (12 atoms, 100 k-points, 700-point k-mesh for the density of states): 2.1 min on 16 vCPUs (Intel Xeon)."]}}